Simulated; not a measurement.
{"material": "amorphous SiO₂/largely crystalline HfO₂ with an oxide layer of 75% Ba and 25% Rb", "family": "dipole layers between amorphous silica and largely crystalline hafnia", "design": {"dopant": "Ba", "codopant": "Rb", "share": 25}, "added_cations_1e14_per_cm2": {"Ba": 5.44, "Rb": 1.81}, "method": "Learned potentials made this structure. NEP89 quenched the two films, and PET-MAD relaxed them, and then, with every mass set to 25 u, melted the middle of the stack at 5000 K, held it at 3200 K for 4.5 ps, cooled it to 1400 K in 9 ps and then to 100 K, and relaxed it. r²SCAN at 500 eV (PAW, Γ point, dipole correction) then relaxed it for up to 12 steps, towards 0.12 eV/Å. Atoms tagged 0 stayed where the potentials put them, and those tagged 2 moved as one body. The undoped stacks' and crystalline oxides' values were calculated beforehand in the DFT code, with the same PAW files. A threshold shift is the vacuum step of a blank, which is the same stack with a layer of HfO₂, less this stack's.", "check_against_measurements": "This method missed its check: for six elements, differences between mean shifts were 0.32 V off, where 0.25 was allowed and predicting no change gives 0.44. That supports a large change's direction, and not its size. The other quantities are unchecked. No measured shift was compared for Ba. No measured shift was compared for Rb.", "limits": "There is no silicon channel, gate metal or fixed charge, and the layer was put at the interface by hand. The potentials have no explicit long-range electrostatics. PET-MAD's energies favour large dipoles more than r²SCAN's do, so it probably exaggerates differences between layers. The slab's free faces can set its gap. The melt's height is fixed by an assumed volume for each oxide, which the added thickness mostly repeats.", "note": "This is one small glass. Its step scatters from glass to glass by 0.6 to 1.2 V, depending on the layer, so only the mean of many is a prediction. A state's shares are as the DFT code divides it among the atoms, and another division would give other shares.", "zero_of_the_shifts": "The blank only adds HfO₂ to HfO₂, which should shift nothing, yet its vacuum step lies 0.26 ± 0.05 V from that of the stack with no layer, for an unknown cause. So the zero of these shifts is unsure by about that much, and those from the blank were mostly more negative than the measured ones.", "threshold_shift_of_all_cells_V": {"mean": -1.419, "standard_error": 0.091, "cells": 123, "mean_from_the_stack_with_no_layer": -1.155}, "r2SCAN": {"vacuum_step_hafnia_less_silica_eV": -1.281, "slab_gap_eV": 4.481, "highest_filled_state_shares": {"O": 0.94, "Si": 0.03, "Hf": 0.0, "Rb": 0.01, "Ba": 0.02}, "lowest_empty_state_shares": {"O": 0.4, "Si": 0.0, "Hf": 0.6, "Rb": 0.0, "Ba": 0.0}, "threshold_shift_V": -0.643, "largest_force_left_eV_per_angstrom": 0.1, "dopants": {"Ba": {"effective_coordination_number": 5.12, "oxygen_bond_angstrom": 2.673, "share_of_its_oxygens_on_Si": 0.63, "share_of_its_oxygens_on_Hf": 0.44}, "Rb": {"effective_coordination_number": 5.05, "oxygen_bond_angstrom": 2.977, "share_of_its_oxygens_on_Si": 0.82, "share_of_its_oxygens_on_Hf": 0.36}}, "Si_O_Si_bridges": 41, "oxygens_on_one_Si": 14, "O_O_bonds": 0}, "structure_from_the_learned_potentials": {"cell_angstrom": [10.5, 10.5, 30.0], "elements": "O O O O O Si O Si O O O O Si O Si O Si O Si O O O O Si O Si Si Si O Si O O O Si O Si Si O Si Si O O Si O O Si O Si O O O O O O O Si Si O O O O Si O O O O O O Si O O Si O O O O Hf O Hf Hf Hf Hf O O O O O O O Hf O O O O O O Hf O Hf Hf O O O O O O Hf O O O O Hf O Hf O O O Hf O Hf O O O O Hf O O O O O Hf Hf Hf O O Hf Hf O O Hf O Hf Hf Hf Rb Rb O O Ba O O Ba O O Ba Ba O Ba Ba", "tags": "111010001010100110011111111010010001111111010010001100111010000001000010112111222221212221211121221211112122112121212222221122122212111112112112111111111111111", "positions_angstrom": [[3.774, 2.264, 9.927], [2.56, 7.926, 10.183], [2.44, 3.81, 11.628], [7.817, 4.798, 8.157], [10.395, 3.583, 12.279], [1.522, 1.25, 6.407], [5.402, 3.393, 7.9], [4.64, 0.647, 6.538], [3.339, 7.106, 14.998], [2.52, 8.545, 5.587], [4.192, 4.73, 9.955], [1.077, 5.396, 6.887], [4.094, 0.75, 9.484], [9.558, 6.74, 8.118], [8.636, 4.002, 7.001], [9.29, 1.008, 9.115], [2.644, 8.508, 14.619], [3.071, 0.876, 6.293], [10.462, 2.067, 8.76], [8.38, 7.707, 12.193], [0.977, 8.053, 14.404], [7.519, 6.753, 9.839], [4.617, 0.062, 10.851], [9.869, 5.055, 11.903], [9.364, 0.596, 11.751], [0.276, 6.602, 14.299], [6.046, 10.243, 11.496], [1.106, 8.886, 6.304], [8.384, 5.172, 12.628], [4.436, 5.568, 5.905], [0.708, 10.421, 5.844], [0.63, 2.732, 10.036], [4.964, 9.688, 5.904], [10.241, 6.297, 6.699], [1.336, 2.779, 5.801], [8.043, 6.618, 13.333], [7.11, 3.302, 16.153], [7.062, 0.599, 10.507], [3.935, 3.474, 11.025], [8.66, 0.259, 10.389], [7.393, 5.37, 18.805], [9.594, 5.272, 10.313], [2.011, 4.146, 6.433], [9.143, 6.83, 14.537], [1.316, 8.785, 7.931], [4.153, 4.334, 8.385], [1.589, 1.405, 12.236], [5.995, 3.208, 6.376], [0.04, 7.7, 5.921], [4.352, 5.691, 7.526], [0.738, 5.569, 15.419], [0.334, 6.135, 12.693], [7.597, 3.036, 6.27], [9.241, 5.176, 6.032], [2.779, 10.359, 9.238], [1.164, 2.755, 11.576], [7.729, 8.061, 10.746], [9.753, 3.099, 7.742], [8.717, 9.13, 10.064], [5.626, 4.54, 5.511], [3.855, 8.33, 7.825], [4.02, 8.399, 6.196], [4.667, 7.1, 5.46], [5.421, 1.825, 5.772], [1.115, 1.322, 7.952], [6.254, 8.63, 11.097], [2.792, 3.655, 7.787], [5.012, 0.698, 8.122], [2.661, 8.774, 8.848], [3.067, 4.83, 5.391], [5.05, 3.379, 12.122], [8.626, 5.834, 9.087], [7.795, 7.749, 19.807], [5.445, 3.302, 20.159], [2.25, 2.006, 24.607], [2.51, 3.457, 19.621], [3.931, 9.94, 20.361], [6.732, 6.662, 14.218], [7.499, 8.404, 24.18], [2.248, 5.818, 23.085], [0.499, 8.405, 24.183], [0.499, 3.154, 24.182], [7.499, 6.931, 22.792], [0.23, 10.342, 18.688], [0.498, 9.656, 22.598], [9.238, 10.454, 20.88], [0.5, 1.682, 22.793], [5.75, 7.259, 24.606], [0.5, 4.406, 22.6], [5.901, 6.881, 19.061], [9.247, 9.698, 24.554], [6.171, 4.65, 16.077], [0.034, 2.407, 20.2], [0.097, 7.736, 19.822], [9.248, 2.006, 24.606], [8.539, 4.218, 16.125], [4.0, 8.404, 24.184], [7.498, 1.681, 22.792], [6.052, 1.664, 19.156], [5.748, 5.818, 23.084], [5.435, 8.576, 20.029], [2.206, 5.609, 21.023], [4.359, 0.641, 18.799], [7.507, 0.16, 18.82], [2.248, 7.257, 24.609], [6.279, 7.34, 17.155], [5.748, 0.568, 23.082], [9.249, 7.257, 24.608], [5.845, 0.446, 20.97], [5.783, 5.73, 20.939], [3.997, 4.404, 22.601], [0.721, 9.527, 20.426], [7.498, 9.655, 22.597], [7.529, 6.197, 16.163], [3.997, 9.654, 22.599], [2.518, 8.845, 19.534], [2.246, 9.699, 24.557], [2.248, 0.569, 23.083], [0.499, 6.932, 22.793], [9.249, 0.569, 23.081], [5.749, 2.008, 24.607], [5.748, 4.45, 24.559], [6.613, 2.509, 17.478], [9.234, 5.227, 20.838], [7.499, 3.153, 24.183], [3.999, 1.682, 22.794], [7.868, 2.496, 19.948], [3.998, 6.93, 22.796], [7.496, 4.405, 22.599], [2.246, 4.448, 24.56], [7.309, 4.283, 20.514], [9.249, 5.818, 23.084], [7.367, 9.548, 20.491], [0.239, 5.0, 18.562], [1.793, 3.296, 16.364], [0.059, 4.035, 16.776], [3.875, 4.662, 20.349], [9.248, 4.447, 24.556], [2.224, 0.379, 21.015], [9.355, 1.329, 19.071], [5.749, 9.699, 24.556], [0.769, 4.176, 20.402], [9.237, 6.506, 19.148], [3.999, 3.153, 24.184], [6.414, 10.078, 15.793], [3.79, 1.263, 13.768], [4.188, 5.851, 18.742], [3.099, 9.017, 13.17], [1.496, 7.77, 17.473], [7.007, 2.27, 14.969], [9.164, 6.836, 17.201], [3.694, 4.999, 16.159], [2.611, 9.573, 15.836], [6.225, 0.093, 13.007], [2.141, 1.154, 17.562], [7.543, 2.457, 12.638], [9.92, 2.253, 17.417], [0.974, 9.541, 11.748], [4.082, 6.948, 11.917]]}, "structure_after_r2SCAN": {"cell_angstrom": [10.5, 10.5, 30.0], "elements": "O O O O O Si O Si O O O O Si O Si O Si O Si O O O O Si O Si Si Si O Si O O O Si O Si Si O Si Si O O Si O O Si O Si O O O O O O O Si Si O O O O Si O O O O O O Si O O Si O O O O Hf O Hf Hf Hf Hf O O O O O O O Hf O O O O O O Hf O Hf Hf O O O O O O Hf O O O O Hf O Hf O O O Hf O Hf O O O O Hf O O O O O Hf Hf Hf O O Hf Hf O O Hf O Hf Hf Hf Rb Rb O O Ba O O Ba O O Ba Ba O Ba Ba", "tags": "111010001010100110011111111010010001111111010010001100111010000001000010112111222221212221211121221211112122112121212222221122122212111112112112111111111111111", "positions_angstrom": [[3.728, 2.275, 9.894], [2.55, 7.947, 10.194], [2.398, 3.831, 11.601], [7.817, 4.798, 8.157], [10.353, 3.562, 12.277], [1.522, 1.25, 6.407], [5.402, 3.393, 7.9], [4.64, 0.647, 6.538], [3.306, 7.02, 14.978], [2.52, 8.545, 5.587], [4.194, 4.719, 9.958], [1.077, 5.396, 6.887], [4.069, 0.763, 9.467], [9.558, 6.74, 8.118], [8.636, 4.002, 7.001], [9.297, 0.993, 9.102], [2.604, 8.427, 14.636], [3.071, 0.876, 6.293], [10.462, 2.067, 8.76], [8.262, 7.709, 12.231], [0.938, 7.961, 14.446], [7.519, 6.743, 9.841], [4.594, 0.104, 10.844], [9.833, 5.033, 11.893], [9.344, 0.626, 11.735], [0.245, 6.508, 14.309], [6.025, 10.233, 11.442], [1.106, 8.886, 6.304], [8.341, 5.158, 12.602], [4.436, 5.568, 5.905], [0.708, 10.421, 5.844], [0.618, 2.718, 10.046], [4.964, 9.688, 5.904], [10.241, 6.297, 6.699], [1.336, 2.779, 5.801], [7.992, 6.582, 13.349], [7.104, 3.073, 16.132], [7.052, 0.594, 10.47], [3.892, 3.46, 11.017], [8.652, 0.257, 10.374], [7.468, 5.074, 18.817], [9.586, 5.252, 10.302], [2.011, 4.146, 6.433], [9.111, 6.758, 14.541], [1.316, 8.785, 7.931], [4.153, 4.334, 8.385], [1.593, 1.42, 12.266], [5.995, 3.208, 6.376], [0.04, 7.7, 5.921], [4.352, 5.691, 7.526], [0.692, 5.419, 15.377], [0.288, 6.111, 12.684], [7.597, 3.036, 6.27], [9.241, 5.176, 6.032], [2.77, 10.363, 9.216], [1.141, 2.754, 11.589], [7.689, 8.058, 10.744], [9.753, 3.099, 7.742], [8.708, 9.119, 10.096], [5.626, 4.54, 5.511], [3.855, 8.33, 7.825], [4.02, 8.399, 6.196], [4.667, 7.1, 5.46], [5.421, 1.825, 5.772], [1.115, 1.322, 7.952], [6.199, 8.632, 11.003], [2.792, 3.655, 7.787], [5.012, 0.698, 8.122], [2.661, 8.774, 8.848], [3.067, 4.83, 5.391], [4.987, 3.329, 12.132], [8.626, 5.834, 9.087], [7.869, 7.46, 19.804], [5.534, 2.979, 20.197], [2.337, 1.654, 24.611], [2.594, 3.151, 19.595], [4.016, 9.637, 20.35], [6.695, 6.562, 14.256], [7.587, 8.052, 24.184], [2.336, 5.466, 23.089], [0.587, 8.053, 24.186], [0.587, 2.801, 24.186], [7.587, 6.579, 22.796], [0.32, 10.064, 18.682], [0.586, 9.303, 22.602], [9.323, 10.165, 20.882], [0.588, 1.33, 22.796], [5.838, 6.907, 24.61], [0.587, 4.053, 22.603], [5.98, 6.582, 19.101], [9.335, 9.346, 24.557], [6.179, 4.428, 16.007], [0.133, 2.101, 20.199], [0.165, 7.463, 19.797], [9.336, 1.654, 24.61], [8.539, 3.97, 16.128], [4.088, 8.052, 24.187], [7.586, 1.329, 22.796], [6.133, 1.368, 19.139], [5.836, 5.465, 23.088], [5.518, 8.274, 20.059], [2.297, 5.274, 21.027], [4.438, 0.355, 18.8], [7.6, -0.126, 18.81], [2.336, 6.905, 24.612], [6.324, 7.075, 17.192], [5.836, 0.216, 23.086], [9.337, 6.905, 24.611], [5.934, 0.146, 20.962], [5.865, 5.416, 20.948], [4.085, 4.051, 22.605], [0.802, 9.24, 20.429], [7.586, 9.302, 22.6], [7.558, 5.961, 16.168], [4.085, 9.302, 22.603], [2.596, 8.544, 19.532], [2.334, 9.347, 24.56], [2.336, 0.216, 23.087], [0.587, 6.58, 22.797], [9.337, 0.217, 23.085], [5.836, 1.656, 24.611], [5.836, 4.097, 24.562], [6.579, 2.299, 17.463], [9.32, 4.923, 20.842], [7.586, 2.801, 24.186], [4.087, 1.329, 22.797], [7.952, 2.214, 19.903], [4.086, 6.578, 22.8], [7.584, 4.052, 22.603], [2.334, 4.096, 24.563], [7.39, 3.975, 20.517], [9.337, 5.466, 23.087], [7.453, 9.26, 20.485], [0.308, 4.721, 18.57], [1.838, 3.165, 16.365], [0.083, 3.836, 16.759], [3.965, 4.336, 20.345], [9.336, 4.095, 24.56], [2.311, 0.07, 21.014], [9.448, 1.051, 19.054], [5.837, 9.347, 24.559], [0.851, 3.874, 20.398], [9.309, 6.212, 19.16], [4.087, 2.801, 24.187], [6.576, 9.798, 15.666], [3.813, 1.186, 13.834], [4.291, 5.525, 18.752], [3.038, 8.961, 13.187], [1.464, 7.644, 17.436], [7.017, 2.039, 14.948], [9.22, 6.54, 17.208], [3.718, 4.893, 16.155], [2.581, 9.485, 15.849], [6.226, 0.019, 12.96], [2.209, 1.032, 17.642], [7.487, 2.428, 12.619], [9.992, 2.04, 17.429], [0.955, 9.551, 11.78], [4.056, 6.952, 11.942]]}, "run_times": ["melt and quench of 2 cells with the learned potential PET-MAD, 64 runs (159 atoms): 1,761 to 6,635 s each on 4 vCPUs (AMD EPYC, Intel Xeon).", "r²SCAN relaxation, 123 runs (159 atoms): 126 to 4,817 s each on 16 vCPUs (AMD EPYC, Intel Xeon).", "HSE06 single point, 4 runs (159 atoms): 655 to 1,001 s each on 16 vCPUs (Intel Xeon)."]}